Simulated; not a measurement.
{"series": "Bi adatoms on metals' fcc (100) faces", "what_changes": "the substrate's metal", "about": "These values are gathered from the members' own records, and the series may have further members that aren't given here. A pair of members is compared in the methods that have both. The methods disagree on it if two put it in opposite orders, each by more than any stated margin, and it's otherwise too close to tell if one is within that margin. Signs are counted likewise. A percentage is null where the mean size is within the margin. Agreement between methods doesn't show that they're right.", "quantities": [{"quantity": "barrier for hopping, in the easiest direction, in eV", "methods_and_checks": ["Plane-wave PAW in the DFT code. Sites and paths were searched on a learned potential that was corrected to each member's first method, and were converged in every semilocal one, while any hybrid's values are single points. A barrier for hopping is the highest saddle on the lowest route that was found from the adatom's lowest site to a copy of it, less that site's energy. On flat faces, mostly of metals, r²SCAN+rVV10's barriers have a median error of 26% against 87 measurements, which misses our mark of 20%."], "members": [{"member": "Al(100)", "r²SCAN+rVV10": 0.671, "PBEsol": 0.606, "RPBE": 0.568}, {"member": "fcc Co(100)", "RPBE": 0.45, "r²SCAN+rVV10": 0.499}, {"member": "Ni(100)", "RPBE": 0.579, "r²SCAN+rVV10": 0.651}, {"member": "Cu(100)", "r²SCAN+rVV10": 0.552, "PBEsol": 0.555, "RPBE": 0.499}, {"member": "Rh(100)", "note": "Its own record lists a doubt.", "r²SCAN+rVV10": 0.903, "PBEsol": 0.901, "RPBE": 0.789}, {"member": "Pd(100)", "note": "Its own record lists a doubt.", "PBEsol": 1.035, "r²SCAN+rVV10": 1.027, "RPBE": 0.921}, {"member": "Ag(100)", "r²SCAN+rVV10": 0.662, "PBEsol": 0.684, "RPBE": 0.61}, {"member": "Ir(100)", "r²SCAN+rVV10": 0.979, "PBEsol": 0.966, "RPBE": 0.863}, {"member": "Pt(100)", "r²SCAN+rVV10": 1.067, "PBEsol": 1.07, "RPBE": 0.945}, {"member": "Au(100)", "r²SCAN+rVV10": 0.839, "PBEsol": 0.863, "RPBE": 0.756}], "agreement": {"margin": 0.02, "RPBE against r²SCAN+rVV10": {"on_each_member's_sign": {"agree": 10, "disagree": 0}, "on_each_pair's_order": {"agree": 42, "disagree": 0, "too_close_to_tell": 3}, "mean_difference": -0.087, "mean_absolute_difference_as_percent_of_the_mean_size": 11.1, "mean_absolute_difference_in_changes_between_members_as_percent_of_their_mean_size": 14.0}, "PBEsol against r²SCAN+rVV10": {"on_each_member's_sign": {"agree": 8, "disagree": 0}, "on_each_pair's_order": {"agree": 27, "disagree": 0, "too_close_to_tell": 1}, "mean_difference": -0.0025, "mean_absolute_difference_as_percent_of_the_mean_size": 2.1, "mean_absolute_difference_in_changes_between_members_as_percent_of_their_mean_size": 12.9}}}, {"quantity": "adsorption energy, in eV", "methods_and_checks": ["Plane-wave PAW in the DFT code. Sites and paths were searched on a learned potential that was corrected to each member's first method, and were converged in every semilocal one, while any hybrid's values are single points. An adsorption energy is from the clean slab and the free atom, and is negative where the atom binds. Against 26 measured adsorption energies of metal atoms, nearly all on metals, r²SCAN+rVV10's median error is 26% (0.53 eV; always guessing the measured median gives 15%), and it binds too strongly in 21. That misses our mark of 10%."], "members": [{"member": "Al(100)", "r²SCAN+rVV10": -3.311, "PBEsol": -3.668, "RPBE": -2.931}, {"member": "fcc Co(100)", "RPBE": -3.273, "r²SCAN+rVV10": -3.67}, {"member": "Ni(100)", "RPBE": -3.586, "r²SCAN+rVV10": -4.3}, {"member": "Cu(100)", "r²SCAN+rVV10": -3.382, "PBEsol": -3.662, "RPBE": -2.672}, {"member": "Rh(100)", "note": "Its own record lists a doubt.", "r²SCAN+rVV10": -5.039, "PBEsol": -5.293, "RPBE": -4.195}, {"member": "Pd(100)", "note": "Its own record lists a doubt.", "PBEsol": -5.251, "r²SCAN+rVV10": -4.82, "RPBE": -4.058}, {"member": "Ag(100)", "r²SCAN+rVV10": -2.864, "PBEsol": -3.21, "RPBE": -2.275}, {"member": "Ir(100)", "r²SCAN+rVV10": -5.481, "PBEsol": -5.659, "RPBE": -4.593}, {"member": "Pt(100)", "r²SCAN+rVV10": -5.525, "PBEsol": -5.738, "RPBE": -4.616}, {"member": "Au(100)", "r²SCAN+rVV10": -3.466, "PBEsol": -3.848, "RPBE": -2.793}], "agreement": {"margin": 0.02, "all methods": {"on_each_member's_sign": {"agree": 10, "disagree": 0}, "on_each_pair's_order": {"agree": 43, "disagree": 2}}, "RPBE against r²SCAN+rVV10": {"on_each_member's_sign": {"agree": 10, "disagree": 0}, "on_each_pair's_order": {"agree": 43, "disagree": 2}, "mean_difference": 0.687, "mean_absolute_difference_as_percent_of_the_mean_size": 16.4, "mean_absolute_difference_in_changes_between_members_as_percent_of_their_mean_size": 18.7}, "PBEsol against r²SCAN+rVV10": {"on_each_member's_sign": {"agree": 8, "disagree": 0}, "on_each_pair's_order": {"agree": 27, "disagree": 0, "too_close_to_tell": 1}, "mean_difference": -0.305, "mean_absolute_difference_as_percent_of_the_mean_size": 7.2, "mean_absolute_difference_in_changes_between_members_as_percent_of_their_mean_size": 8.4}}}, {"quantity": "barrier for exchange with a surface atom, in eV", "methods_and_checks": ["Plane-wave PAW in the DFT code. Sites and paths were searched on a learned potential that was corrected to each member's first method, and were converged in every semilocal one, while any hybrid's values are single points. In an exchange the adatom takes a surface atom's place, and that atom becomes the adatom. On flat faces, mostly of metals, r²SCAN+rVV10's barriers have a median error of 26% against 87 measurements, which misses our mark of 20%."], "members": [{"member": "Cu(100)", "r²SCAN+rVV10": 1.046, "PBEsol": 1.023, "RPBE": 0.861}, {"member": "Pd(100)", "note": "Its own record lists a doubt.", "PBEsol": 1.204, "r²SCAN+rVV10": 1.187, "RPBE": 0.979}, {"member": "Ag(100)", "r²SCAN+rVV10": 0.757, "PBEsol": 0.78, "RPBE": 0.579}], "agreement": {"margin": 0.02, "all methods": {"on_each_member's_sign": {"agree": 3, "disagree": 0}, "on_each_pair's_order": {"agree": 3, "disagree": 0}}, "PBEsol against r²SCAN+rVV10": {"on_each_member's_sign": {"agree": 3, "disagree": 0}, "on_each_pair's_order": {"agree": 3, "disagree": 0}, "mean_difference": 0.00567, "mean_absolute_difference_as_percent_of_the_mean_size": 2.1, "mean_absolute_difference_in_changes_between_members_as_percent_of_their_mean_size": 10.7}, "RPBE against r²SCAN+rVV10": {"on_each_member's_sign": {"agree": 3, "disagree": 0}, "on_each_pair's_order": {"agree": 3, "disagree": 0}, "mean_difference": -0.19, "mean_absolute_difference_as_percent_of_the_mean_size": 19.1, "mean_absolute_difference_in_changes_between_members_as_percent_of_their_mean_size": 7.0}}}]}